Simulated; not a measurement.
{"formula": "Cs5P5Se12", "space_group": "P-4", "property": "relaxed structure and ground state", "method": {"name": "r²SCAN", "program": "VASP 6.6.1", "in_general": "The crystal is relaxed with density functional theory in VASP, a plane-wave PAW code, using r²SCAN, a meta-GGA functional, with spin. DFT starts from a learned potential's guess (PET-MAD or PET-OMat) where that lies near the starting structure, and from the starting structure too where the guess goes far. A few collinear magnetic orders are tried wherever a moment survives, and the relaxation keeps the starting symmetry unless such an order lowers it. All this is at 0 K, for perfectly ordered crystals, without zero-point energy, spin–orbit coupling, a Hubbard U or long-range dispersion forces. VASP gives the energies, forces and stresses, and our own optimiser moves the atoms and the cell, with the stress corrected for the finite cutoff."}, "structure": {"cell": {"a": 14.172, "c": 7.631}, "sites": [["Cs", "2e", 0, 0, 0.2476], ["Cs", "4h", 0.0351, 0.3218, 0.2527], ["Cs", "4h", 0.3069, 0.3445, 0.7246], ["P", "2g", 0, 0.5, 0.751], ["P", "4h", 0.1105, 0.7429, 0.7459], ["P", "4h", 0.198, 0.6076, 0.7304], ["Se", "4h", 0.0344, 0.316, 0.7458], ["Se", "4h", 0.1258, 0.5214, 0.9478], ["Se", "4h", 0.1448, 0.8221, 0.5115], ["Se", "4h", 0.1461, 0.8134, 0.9883], ["Se", "4h", 0.1645, 0.5384, 0.4861], ["Se", "4h", 0.3429, 0.6289, 0.7896]], "relaxed_in": "r²SCAN", "starting_structure": "a measured one from the Crystallography Open Database", "before_relaxation": {"space_group": "P-4", "cell": {"a": 13.968, "c": 7.546}, "sites": [["Cs", "2e", 0, 0, 0.2477], ["Cs", "4h", 0.0355, 0.324, 0.2544], ["Cs", "4h", 0.3124, 0.3453, 0.7288], ["P", "2g", 0, 0.5, 0.754], ["P", "4h", 0.1125, 0.7436, 0.7463], ["P", "4h", 0.1994, 0.6076, 0.7322], ["Se", "4h", 0.0355, 0.3129, 0.7479], ["Se", "4h", 0.1275, 0.5222, 0.9526], ["Se", "4h", 0.1473, 0.822, 0.5089], ["Se", "4h", 0.1492, 0.8144, 0.991], ["Se", "4h", 0.1651, 0.5356, 0.4867], ["Se", "4h", 0.3466, 0.6302, 0.7868]]}}, "values": {"volume_Å3_per_atom": 34.83, "density_g_per_cm3": 3.83, "formation_energy_eV_per_atom": -0.746, "cohesive_energy_eV_per_atom": 3.06, "band_gap_eV": 1.8, "least_direct_gap_eV": 1.97, "magnetic_order": "none"}, "measured": ["Measured at 292 K: a = 13.968 Å and c = 7.546 Å (Chung et al., Chemical Communications, 2007; COD 7102351). The relaxed volume is 4.1% larger. In the measured cell, the relaxed fractional coordinates put every atom within 0.09 Å of its measured place."], "notes_on_the_results": {"notes": ["Relaxed Cs₅P₅Se₁₂: space group P-4, 44 atoms in the primitive cell, 34.83 Å³ per atom, 3.83 g/cm³", "Neighbours: Cs1 has 8 Se at 3.73 to 3.90 Å, 2 Cs at 3.78 and 3.85 Å and 2 P at 3.97 Å [2 more Se at 4.50 Å]. Cs2 has 10 Se at 3.69 to 3.99 Å [1 more Se at 4.78 Å]. Cs3 has 9 Se at 3.73 to 4.09 Å [1 more Se at 4.67 Å]. P1 has 4 Se (2 at 2.35 and 2 at 2.65 Å, the nearest two 101° apart). P2 has 3 Se (1 at 2.16, 1 at 2.17 and 1 at 2.22 Å), 1 P at 2.29 Å and 1 Cs at 3.97 Å. P3 has 3 Se (1 at 2.12, 1 at 2.16 and 1 at 2.30 Å) and 1 P at 2.29 Å. Se1 has 2 P at 2.22 and 2.65 Å (102° apart) and 3 Cs (1 at 3.76, 1 at 3.87 and 1 at 3.89 Å). Se2 has 2 P at 2.30 and 2.35 Å (87° apart) and 3 Cs (1 at 3.88, 1 at 3.94 and 1 at 3.97 Å). Se3 and Se4 have 1 P at 2.16 to 2.17 Å and 5 Cs at 3.69 to 3.95 Å. Se5 has 1 P at 2.16 Å and 4 Cs at 3.73 to 3.99 Å. Se6 has 1 P at 2.12 Å and 3 Cs (1 at 3.82, 1 at 4.03 and 1 at 4.09 Å).", "Formation energy: −0.746 eV per atom, from bcc Cs (space group Im-3m), black P (space group Cmce; measured enthalpies usually start from red P or else from white P, which lies higher) and trigonal Se (space group P3_121).", "Magnetism: no moments survive from a start with parallel spins.", "Band gap (r²SCAN): 1.80 eV, indirect, from Γ to M. The least direct gap is 1.97 eV, at M."]}, "run_times": {"this_calculation": ["The learned potential PET-MAD, first guess at the structure, which DFT may not use (44 atoms): 14 s on 4 vCPUs (AMD EPYC).", "VASP, r²SCAN single point, 2 runs (44 atoms): 9.3 min (4 k-points, spin-polarised, light settings) and 10 min (16 k-points) on 16 vCPUs (Intel Xeon).", "The learned potential PET-OMat, finite-difference Hessian to precondition DFT's relaxation (44 atoms): 13 s on 4 vCPUs (AMD EPYC).", "VASP, r²SCAN relaxation (44 atoms, 4 k-points, 4 steps): 16 min on 16 vCPUs (Intel Xeon).", "VASP, r²SCAN single point with band energies (44 atoms, 8 k-points, bands at 17 k-points): 17 min on 16 vCPUs (Intel Xeon).", "Together these used 14 vCPU-hours."]}}